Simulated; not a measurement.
{"material": "amorphous B₆₆Zr₂₂Si₁₂ oxynitride with 17% N", "family": "silicate glasses and oxynitrides", "design": {"base": "B", "second": "Si", "second_percent": 12, "third": "Zr", "third_percent": 22, "fourth": null, "fourth_percent": 0, "nitrogen": 17}, "nominal_atomic_percent": {"B": 25.99, "N": 10.3, "O": 50.31, "Si": 4.73, "Zr": 8.66}, "method": "One cell of this glass, which learned potentials quenched from the melt and DFT then relaxed. One cell's values scatter about the glass's. Springs kept the hot anions from pairing. So fast a quench leaves more disorder than a real glass has, and the composition may really crystallise or unmix. VASP then calculated the cells in r²SCAN+rVV10 at one k-point, without spin. A cell counts as relaxed if no force is over 0.15 eV/Å. A learned potential proposes how the ions follow a strain or a field, and directions in which it slides are pinned. That can leave one cell's modulus a fifth too high. The moduli are Voigt's averages, an upper bound. Neighbours are counted within 1.32 times the cation's usual distance to its three nearest anions, and their means are over the cations. The mean bond length averages each kind of bond's median. The formation energy is from the elements' crystals and molecules, whose runs had their own cutoff and k-meshes, with no correction. The electrons' responses are plain r²SCAN's. The spectrum is of independent electrons on a finer mesh, with the empty bands raised by HSE06's shift. Tauc's line is fitted where α is 30,000 to 200,000 per cm, and no gap is given where it ends well below the cells' lowest transitions. The index is at 633 nm, from ε∞ in a finite field, with that spectrum's dispersion.", "check_against_measurements": {"summary": "Against measurements on dense films and bulk glasses of oxides and oxynitrides, this method's mean error, and its root-mean-square error in a change, were: density 1% low and 5% (45 cases); Young's modulus 18% low and 21% (29 cases); index 1% high and 3% (34 cases); dielectric constant κ 3% low and 37% (76 cases); Tauc gap 13% low and 23% (31 cases, and 1 with no value). Over amorphous materials of all sorts, they were 1% high and 2% for 50 bond lengths, and 1% high and 13% for 53 coordination numbers. No formation energy or thermal conductivity was compared.", "properties": {"density": {"bar": "met", "least_change_taken_as_resolved": "12%"}, "Young's modulus": {"bar": "missed, with an error in a change of 21% (23% among films), against a bar of 11% and 64% for predicting no change", "least_change_taken_as_resolved": "26%"}, "refractive index": {"bar": "missed, with an error in a change of 4.1% among films, against a bar of 3.5% and 19% for predicting no change", "least_change_taken_as_resolved": "7%"}, "dielectric constant κ": {"bar": "missed, with an error in a change of 37% (45% among films), against a bar of 15% and 90% for predicting no change", "least_change_taken_as_resolved": "57%"}, "Tauc gap": {"bar": "missed, with an error in a change of 23%, against a bar of 9% and 39% for predicting no change", "least_change_taken_as_resolved": "26%"}, "mean bond length": {"bar": "missed, with an error in a change of 2.7% among films, against a bar of 2% and 22% for predicting no change", "least_change_taken_as_resolved": "4%"}, "mean coordination number": {"bar": "missed, with an error in a change of 13% (15% among films), against a bar of 10% and 69% for predicting no change", "least_change_taken_as_resolved": "17%"}}}, "caution": "Some of these results are doubtful; see the notes after them.", "atoms_in_the_cell": {"B": 27, "N": 11, "O": 52, "Si": 5, "Zr": 9}, "density_g_per_cm3": 2.861, "youngs_modulus_gpa": 70.775, "mean_coordination": 3.756, "mean_bond_length_angstrom": 1.67, "formation_energy_ev_per_atom": -2.511, "static_dielectric_constant": 7.039, "refractive_index": 1.731, "tauc_gap_ev": 4.736, "bulk_modulus_gpa": 46.813, "shear_modulus_gpa": 28.355, "electronic_dielectric_constant": 2.926, "hse06_gap_between_levels_at_gamma_ev": 4.938, "failures": [], "structure_from_the_learned_potential": {"cubic_cell_side_angstrom": 10.886, "positions_angstrom": {"B": [[1.169, 0.267, 4.421], [4.262, 3.389, 4.473], [8.784, 8.518, 1.989], [2.665, 1.041, 9.128], [4.98, 8.258, 4.285], [1.88, 9.623, 2.574], [4.373, 4.197, 0.234], [7.794, 9.016, 6.657], [6.895, 2.458, 10.613], [4.741, 5.748, 4.181], [3.3, 4.558, 2.624], [0.946, 5.612, 2.42], [9.095, 6.58, 0.222], [4.698, 2.37, 9.501], [9.463, 6.129, 2.544], [4.168, 10.118, 5.549], [7.943, 9.962, 8.902], [10.628, 3.82, 6.217], [10.57, 5.605, 4.607], [9.948, 10.617, 10.431], [6.601, 6.983, 5.486], [6.023, 10.293, 3.9], [3.162, 7.951, 9.413], [4.92, 6.214, 8.676], [8.373, 4.439, 10.005], [8.684, 0.422, 7.049], [2.18, 0.426, 0.738]], "N": [[7.095, 5.739, 6.088], [8.051, 5.637, 10.775], [5.468, 6.932, 4.585], [10.742, 5.994, 3.247], [8.414, 9.935, 7.488], [7.205, 8.217, 5.868], [4.853, 4.58, 5.007], [5.61, 9.078, 3.268], [5.811, 1.689, 10.04], [9.339, 7.225, 1.498], [4.109, 3.634, 9.82]], "O": [[1.425, 8.362, 2.579], [2.014, 7.935, 10.101], [9.636, 6.329, 5.296], [2.048, 10.472, 3.605], [3.946, 5.746, 3.066], [0.004, 10.619, 4.86], [10.569, 9.622, 0.208], [9.341, 9.102, 3.045], [6.014, 7.198, 1.188], [4.061, 8.809, 5.151], [9.332, 4.13, 6.625], [9.117, 6.427, 7.845], [2.796, 0.449, 10.353], [0.421, 2.865, 6.898], [7.227, 2.965, 3.966], [4.938, 5.387, 7.609], [0.833, 5.711, 8.307], [1.595, 1.168, 8.33], [2.904, 3.67, 7.069], [7.368, 2.352, 0.984], [5.597, 4.71, 0.598], [10.112, 6.828, 10.188], [4.346, 2.207, 5.197], [10.486, 0.981, 10.278], [3.723, 3.352, 3.244], [1.28, 3.479, 9.828], [3.914, 9.0, 9.09], [3.341, 10.791, 6.333], [3.337, 4.31, 1.12], [9.213, 1.318, 7.879], [3.915, 1.441, 8.622], [6.358, 3.161, 6.793], [6.637, 9.666, 9.068], [5.242, 9.75, 0.743], [8.691, 10.365, 9.928], [9.637, 4.375, 9.372], [9.547, 1.552, 2.978], [1.049, 5.951, 1.104], [2.2, 10.058, 1.275], [5.934, 6.498, 9.508], [1.531, 1.531, 4.78], [3.602, 6.619, 8.982], [0.308, 4.517, 5.181], [7.56, 3.394, 9.784], [7.693, 9.091, 1.386], [7.022, 0.233, 3.561], [1.796, 4.581, 2.82], [8.252, 0.772, 5.786], [8.496, 5.226, 2.714], [5.374, 10.729, 5.083], [10.24, 3.577, 1.274], [1.761, 1.549, 1.306]], "Si": [[10.249, 5.869, 8.846], [8.732, 5.654, 6.453], [5.836, 4.633, 6.417], [6.376, 6.039, 0.135], [6.131, 8.761, 1.649]], "Zr": [[6.468, 1.835, 5.254], [5.067, 10.496, 9.856], [8.516, 3.16, 2.373], [10.643, 2.303, 8.816], [9.136, 10.875, 3.96], [2.587, 4.64, 8.631], [1.228, 3.434, 0.992], [0.746, 8.013, 0.714], [2.541, 1.8, 6.394]]}}, "structure_relaxed_by_dft": {"cubic_cell_side_angstrom": 10.913, "positions_angstrom": {"B": [[1.163, 0.266, 4.443], [4.274, 3.408, 4.482], [8.819, 8.53, 1.987], [2.668, 1.059, 9.161], [4.999, 8.279, 4.287], [1.899, 9.65, 2.582], [4.379, 4.194, 0.234], [7.798, 9.053, 6.653], [6.917, 2.453, 10.631], [4.753, 5.772, 4.188], [3.308, 4.575, 2.624], [0.953, 5.631, 2.44], [9.105, 6.59, 0.224], [4.715, 2.379, 9.513], [9.49, 6.14, 2.56], [4.178, 10.15, 5.556], [7.975, 9.985, 8.91], [10.653, 3.839, 6.24], [10.593, 5.622, 4.617], [9.987, 10.641, 10.468], [6.617, 7.005, 5.484], [6.037, 10.319, 3.898], [3.164, 7.969, 9.438], [4.933, 6.222, 8.713], [8.394, 4.447, 10.025], [8.716, 0.427, 7.06], [2.198, 0.441, 0.754]], "N": [[7.103, 5.762, 6.103], [8.069, 5.636, 10.811], [5.484, 6.951, 4.585], [10.771, 6.006, 3.257], [8.418, 9.972, 7.493], [7.228, 8.249, 5.847], [4.849, 4.603, 5.026], [5.627, 9.1, 3.267], [5.825, 1.7, 10.059], [9.359, 7.229, 1.502], [4.113, 3.632, 9.849]], "O": [[1.451, 8.381, 2.572], [2.013, 7.952, 10.127], [9.644, 6.344, 5.294], [2.04, 10.507, 3.614], [3.957, 5.768, 3.067], [10.903, 10.65, 4.872], [10.608, 9.661, 0.251], [9.367, 9.128, 3.045], [6.031, 7.199, 1.207], [4.077, 8.842, 5.151], [9.343, 4.146, 6.623], [9.147, 6.443, 7.854], [2.807, 0.478, 10.392], [0.423, 2.899, 6.939], [7.228, 2.97, 3.962], [4.963, 5.402, 7.639], [0.835, 5.722, 8.336], [1.592, 1.183, 8.365], [2.924, 3.672, 7.111], [7.403, 2.335, 0.973], [5.611, 4.694, 0.605], [10.125, 6.843, 10.211], [4.353, 2.223, 5.21], [10.501, 0.994, 10.322], [3.741, 3.368, 3.247], [1.279, 3.499, 9.869], [3.912, 9.027, 9.117], [3.356, 10.826, 6.351], [3.336, 4.324, 1.115], [9.259, 1.319, 7.891], [3.922, 1.445, 8.639], [6.364, 3.172, 6.798], [6.662, 9.713, 9.104], [5.266, 9.752, 0.734], [8.76, 10.351, 9.921], [9.663, 4.393, 9.388], [9.576, 1.561, 2.992], [1.046, 5.965, 1.114], [2.24, 10.098, 1.289], [5.931, 6.49, 9.567], [1.528, 1.527, 4.83], [3.611, 6.64, 9.011], [0.311, 4.541, 5.205], [7.594, 3.39, 9.806], [7.718, 9.091, 1.378], [7.047, 0.223, 3.56], [1.805, 4.598, 2.835], [8.27, 0.784, 5.798], [8.534, 5.22, 2.73], [5.383, 10.764, 5.081], [10.247, 3.585, 1.254], [1.754, 1.56, 1.317]], "Si": [[10.273, 5.887, 8.867], [8.743, 5.676, 6.46], [5.842, 4.653, 6.431], [6.395, 6.031, 0.16], [6.156, 8.769, 1.65]], "Zr": [[6.48, 1.844, 5.263], [5.074, 10.52, 9.884], [8.535, 3.154, 2.369], [10.664, 2.316, 8.854], [9.152, 10.901, 3.968], [2.587, 4.651, 8.666], [1.222, 3.449, 1.003], [0.743, 8.024, 0.714], [2.561, 1.811, 6.425]]}}, "notes_on_the_results": {"known_limit": "Over the 6 cells of amorphous B₆₆Zr₂₂Si₁₂ oxynitride with 17% N, 8 of the 159 B atoms have only two neighbours. The learned potential's fast quench often leaves such atoms, so boron's coordination here, and the properties that depend on it, needn't be a real glass's."}, "run_times": ["melt and quench on the learned potential PET-MAD-S 1.6 (with VASP's single points, to correct its pressure), 6 runs (99 to 104 atoms): 7,046 to 7,620 s each on 4 vCPUs (AMD EPYC).", "r²SCAN+rVV10 relaxation in VASP, 6 runs (99 to 104 atoms): 336 to 772 s each on 16 vCPUs (AMD EPYC, Intel Xeon).", "r²SCAN response to a field in VASP, 4 runs (99 to 104 atoms): 966 to 1,431 s each on 16 vCPUs (AMD EPYC, Intel Xeon).", "r²SCAN+rVV10 force constants in VASP, 4 runs (99 to 104 atoms): 399 to 1,065 s each on 16 vCPUs (AMD EPYC, Intel Xeon).", "r²SCAN+rVV10 elastic constants in VASP, 6 runs (99 to 104 atoms): 737 to 1,252 s each on 16 vCPUs (AMD EPYC, Intel Xeon).", "HSE06 levels in VASP, 4 runs (99 to 104 atoms): 103 to 183 s each on 16 vCPUs (AMD EPYC, Intel Xeon).", "r²SCAN optical spectrum in VASP, 4 runs (99 to 104 atoms): 404 to 675 s each on 16 vCPUs (AMD EPYC, Intel Xeon)."]}